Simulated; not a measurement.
{"formula": "Rh6Zn5Si", "space_group": "Immm", "property": "orbital make-up of the electronic states", "method": {"name": "r²SCAN, with Löwdin's projections of the states", "program": "our DFT code", "known_error": "In our tests on 61 crystals, our DFT code and VASP agreed within 0.05 eV on a centre and 1 point on a share nine times in ten, but another choice of orbitals often changes a share by 10 to 60% of itself, and typically moves a centre by 0.1 eV, or by 0.3 for an early metal's d and 0.7 for a metal's p."}, "notes": ["Our DFT code projects the states on free atoms' orbitals, made orthogonal by Löwdin's method, and our own script averages over energy, so counts and shares are approximate.", "A shell's centre is the mean energy of the middle 80% of its filled states, over all its element's atoms, and its marks are the means around their 10% and 90% points. Its count includes its share of the bonds, so a formally empty shell has one too.", "In our tests against measurement (in arXiv:1505.05245 and arXiv:2007.11150), r²SCAN put the d states of Zn and Cd 1.6 to 3.2 eV too high.", "Energies are from the Fermi level, and states are counted down to −12 eV, or −17 for Zn 3d and Si 3p. A shell may have gaps between its marks, so its centre is a mean and needn't be a level. Weight in a distant band can pull a mark far out, and the centre too.", "Densities of states are of both spins, and are converged to about 5%, except beside narrow peaks and in dips. Those at the Fermi level are averaged over about 0.1 eV, so beside a steep edge they take in its tail.", "The rest of the states lies in shells that aren't named, such as most elements' outer s, or in no orbital, as between the atoms. Most metals' empty p shells aren't projected on, so their neighbours' counts and shares take in part of that weight."], "values": {"filled_shells": {"Rh 4d": {"electrons_per_atom": 8.7, "centre_eV": -2.3, "lower_mark_eV": -5.2, "upper_mark_eV": -0.7}, "Zn 3d": {"electrons_per_atom": 10.0, "centre_eV": -6.92, "lower_mark_eV": -7.3, "upper_mark_eV": -5.9}, "Si 3p": {"electrons_per_atom": 2.8, "centre_eV": -4.5, "lower_mark_eV": -7.1, "upper_mark_eV": -1.4}}, "states_at_the_fermi_level_per_eV_per_atom": 0.34, "mean_states_per_eV_per_atom_in_ranges_from_the_fermi_level": {"−1.5 to 0 eV": 1.08, "−0.3 to 0 eV": 0.39, "0 to 0.3 eV": 0.31, "0 to 1.5 eV": 0.23}, "shares_at_the_fermi_level_percent": {"Rh 4d": 74, "Si 3p": 4, "Zn 3d": 2, "the rest": 20}, "states_at_the_fermi_level_per_eV_per_atom_of_its_element": {"Rh 4d": 0.5, "Zn 3d": 0.017, "Si 3p": 0.17}}, "structure": {"cell": {"a": 4.191, "b": 5.974, "c": 12.57}, "sites": [["Rh", "4g", 0, 0.2652, 0], ["Rh", "8l", 0, 0.2418, 0.3397], ["Zn", "2b", 0, 0.5, 0.5], ["Zn", "4i", 0, 0, 0.1657], ["Zn", "4j", 0.5, 0, 0.3244], ["Si", "2c", 0.5, 0.5, 0]], "relaxed_in": "r²SCAN", "starting_structure": "a guess, made by putting other elements into another crystal's structure, and relaxing or resizing it with learned potentials"}, "ground_state": {"method": "r²SCAN", "program": "our DFT code", "energy_above_hull_meV_per_atom": 0, "magnetic_order": "none"}, "notes_on_the_results": {"notes": ["Within 1.5 eV of the Fermi level the density of states, per eV and atom and averaged over about 0.1 eV, is highest (1.57) at −0.75 eV. It stays above half of that from −2.43 to −0.43 eV, which reaches beyond those 1.5 eV. Within 1.5 eV of the Fermi level it is lowest (0.14) at +0.75 eV."]}, "run_times": {"this_property": ["Our DFT code, r²SCAN single point with density of states (12 atoms, 9×9×9 k-mesh, 17×17×17 k-mesh for the density of states): 48 s on 16 vCPUs (AMD EPYC)."]}}